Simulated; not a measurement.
{"material": "amorphous HfAl₂O₅", "defect": "interstitial Li", "method": "These results are calculated by density functional theory, in the hybrid HSE06 unless a key names another functional. The film is modelled by 6 periodic cells, with no surface, which were chosen from 8 for a low energy and a wide gap. First the learned potential PET-MAD-S 1.6 quenched them from the melt at about 70 K/ps, with springs to keep hot anions from pairing. r²SCAN then aged each by keeping whichever of over 100 local disturbances lowered it, and r²SCAN+rVV10 relaxed it to zero stress. Plain r²SCAN then relaxed its atoms once more. Each site is a random hollow of a cell. The film only relaxes about the defect, and isn't melted or annealed with it, so an impurity that was there during growth may be bonded otherwise. The search can move the defect by a bond or more, and to another place at each charge. Our plane-wave PAW DFT code relaxed each charge at fixed volume and spin, first in r²SCAN (500 eV) from distorted starts and from the neighbouring charges' structures, and then in HSE06 (450 eV) from the best of those, at the k-point (¼, ¼, ¼), with Γ too for the band edges. Spin–orbit coupling and zero-point motion are left out. Charged cells have Kumagai and Oba's correction, and vertical levels that of Gake et al., both in our own code, with the film's dielectric constants from perturbation theory in r²SCAN, at Γ in one to three of its cells.", "known_error": "In our tests, mostly on vacancies, H and main-group guests in oxides and nitrides, a site's thermodynamic level in HSE06 moved by 0.05 eV in VASP at the same structures (root mean square), by 0.2 in a cell four times as large, and by 0.2 with 60% more starts, which moved a mean of six sites by 0.1. Most hardly moved, and a few by 1 eV or more. Those starts moved HSE06's vertical levels by 0.4 eV, and formation energies in both HSE06 and r²SCAN by 0.2, apart from two sites in Si₃N₄. Where we compared them, HSE06's gaps of such cells lay from about 1.5 eV under measured ones (SiO₂ and AlN) to about 1 over (Nb₂O₅), so whether a level near an edge is in a real film's gap isn't settled.", "check_against_measurements": "In HSE06, eleven vertical levels in amorphous oxides were 0.9 eV from measured absorption, photoemission and detrapping energies (root mean square), which misses our bar of 0.6, though an absorption also has the attraction that these leave out. The error in a change was 1.2 eV, against 2.1 for predicting none. HSE06's thermodynamic levels in two silicate glasses failed against redox potentials in melts: under 80% of pairs were in order, and changes were worse than predicting none. A melt compensates each charge and these cells don't, and the errors follow the defect's charge, by about 1 eV for each unit.", "definitions": "A level is the Fermi level at which two relaxed charges are equal in energy, whatever barrier lies between them. A vertical level keeps the atoms of its first charge, and has no attraction between electron and hole. Each method's edges are its own highest filled and lowest empty levels of the same cell with nothing added. They can be tail states, and they and the film's own traps can lie on the miscoordinated atoms that a fast quench leaves. U is the level at which a charge gains an electron less that at which it loses one. It is given only at sites where every carrier is on or beside the defect, and the spin on the Li changes in both steps with no bond between anions made or broken, so its mean needn't be the difference of the mean levels. A carrier counts as spread if under about half of it lies in a sphere of 15 atoms' volume. So small a cell can't hold a shallow, hydrogen-like state. A state with no unpaired electron is spin-restricted. Each method has its own state of each charge, which is the lowest that it found, except that one with a spread carrier has to be 0.7 eV lower to count, and one with a carrier trapped elsewhere 0.5 eV. Charges that weren't tried can be lower, as the film itself can trap further carriers. A bond is any contact within 0.45 Å of the covalent radii's sum that no third atom bridges at over 80°. Formation energies have the Fermi level at the method's own valence edge, and exchange atoms with bcc Li. They leave out what the glass itself gained, where undoing the defect shows a gain. If the Li held all the change, its formal valence would be the charge.", "charges_tried": ["+1", "0"], "sites": 6, "levels": [{"charges": "+1/0", "above_valence_edge_in_hse06_ev": {"mean": 4.98, "standard_deviation": 0.36, "sites": 6}, "below_conduction_edge_in_hse06_ev": {"mean": 0.75, "standard_deviation": 0.26, "sites": 6}, "above_valence_edge_by_site_in_hse06_ev": [4.98, 5.42, 5.02, 4.58, 5.32, 4.56], "above_valence_edge_in_r2scan_ev": {"mean": 4.1, "standard_deviation": 0.33, "sites": 6}, "notes_on_hse06": ["At all 6 sites a carrier lies mainly on the film's atoms beyond the defect's first neighbours at charge 0, in a trap that the film has anyway or that the defect made."]}], "states_in_hse06": [{"charge": "+1", "sites_where_it_is_the_lowest_of_the_charges_tried_somewhere_in_the_gap": 6, "sites_by_unpaired_electrons": {"0": 6}, "bonds_of_the_added_Li": {"O": {"mean_number": 3.8, "mean_length_angstrom": 1.98}, "Al": {"mean_number": 0.2, "mean_length_angstrom": 2.71}}, "formation_energy_in_r2scan_ev": {"mean": -4.14, "standard_deviation": 0.63, "sites": 6}}, {"charge": "0", "sites_by_where_its_carriers_lie": {"some trapped elsewhere in the film": 6}, "sites_where_it_is_the_lowest_of_the_charges_tried_somewhere_in_the_gap": 6, "sites_by_unpaired_electrons": {"1": 6}, "sites_by_element_with_most_spin": {"Hf": 6}, "spin_on_the_added_Li_where_the_state_has_unpaired_electrons": {"mean": 0.02, "standard_deviation": 0.04, "sites": 6}, "bonds_of_the_added_Li": {"O": {"mean_number": 3.8, "mean_length_angstrom": 1.99}, "Al": {"mean_number": 0.2, "mean_length_angstrom": 2.69}}, "formation_energy_in_r2scan_ev": {"mean": -0.03, "standard_deviation": 0.44, "sites": 6}}], "film": {"cells": 6, "atoms_in_a_cell": {"Al": 28, "Hf": 14, "O": 70}, "atoms_of_all_its_cells_by_number_of_bonds_in_r2scan": {"Al": {"4": 67, "5": 84, "6": 17}, "Hf": {"5": 4, "6": 35, "7": 39, "8": 6}, "O": {"2": 12, "3": 315, "4": 93}}, "density_in_r2scan_rvv10_g_per_cm3": 5.79, "static_dielectric_constant_in_r2scan": 13.41, "electronic_dielectric_constant_in_r2scan": 3.41, "gap_in_hse06_ev": 5.73, "gap_in_r2scan_ev": 4.59, "cells_found_to_trap_one_hole_stably_with_nothing_added_in_hse06": "6 of 6", "level_of_that_hole_above_valence_edge_in_hse06_ev": {"mean": 0.83, "standard_deviation": 0.22, "sites": 6}, "cells_found_to_trap_one_electron_stably_with_nothing_added_in_hse06": "6 of 6", "level_of_that_electron_above_valence_edge_in_hse06_ev": {"mean": 5.22, "standard_deviation": 0.3, "sites": 6}}, "run_times": ["a batch of r²SCAN relaxations in our DFT code, 56 runs (112 to 113 atoms): 14 to 1,003 s each on 16 vCPUs (AMD EPYC, Intel Xeon).", "a batch of r²SCAN single points in our DFT code, 6 runs (112 atoms): 10 to 14 s each on 16 vCPUs (AMD EPYC).", "a batch of HSE06 relaxations in our DFT code, 24 runs (112 to 113 atoms): 93 to 1,307 s each on 16 vCPUs (AMD EPYC).", "a batch of HSE06 single points in our DFT code, 6 runs (112 atoms): 27 to 34 s each on 16 vCPUs (AMD EPYC)."]}